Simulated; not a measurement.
{"title": "The residual resistivity of HfN (rock salt) with H on sites of N, 5.8 for each 100 of all its sites, which is 12% of its N sites", "composition, at.%": {"Hf": 50.0, "N": 44.2, "H": 5.8}, "the perfect crystal": "HfN (rock salt), Fm-3m (225)", "series": ["The residual resistivity of HfN (rock salt) with H on sites of N", "The residual resistivity of HfN (rock salt) with defects, about 6 for each 100 of all the crystal's sites", "The residual resistivity of nitrides with H on sites of N, about 6 for each 100 of all the crystal's sites"], "method": "The Kubo–Greenwood formula, summed by our own script on the levels and velocities of plane-wave PAW DFT in VASP 6.6.1, in r²SCAN, PBEsol and LDA, all on structures that PBEsol relaxed at 520 eV on 2×2×2 k-points. Each method has one self-consistent run on each cell, on 8 other inequivalent k-points, at 400 eV, with a Gaussian smearing of 0.1 eV and the PBE PAW datasets H, N and Hf_pv. The runs have no spin, and no moments were tried. A periodic cell conducts perfectly by itself, so each one's conductivity, as a mean over directions, was summed with an added scattering rate η of 0.1 to 0.5 eV (a Lorentzian's half width), and fitted to 1/(ρ + aη) + cη. The result is the cells' mean ρ, and the extrapolation is our own. The atoms are at rest, so it leaves out phonons, as well as grain boundaries, surfaces, spin–orbit coupling and localisation beyond the cell.", "structures found by": "Three supercells of different shapes each had 104 Hf and 104 N sites. In each, 12 random N atoms were replaced by H. Each cell was shaken and relaxed on the learned potential PET-MAD, and PBEsol then relaxed its atoms and its cell. The disorder is frozen in, and wasn't annealed. We didn't calculate whether the crystal would hold so much, or would hold it in this form, so a real film may instead have other defects, clusters or a second phase.", "our tests": "We compared about 680 of our results with about 3 defects for each 100 sites, in PBEsol, with the dilute limit by another method and program, which they needn't match exactly. In hosts with ample carriers, about 530 defects with no spin gave a median of 0.99 times that limit, with four fifths between 0.78 and 1.22 times, and all between 0.3 and 2.5. Another 70 weak scatterers, whose limit is under 5 µΩ·cm, gave 0.8 to 2.3 times, and 34 that were run with spin 0.2 to 1.9. In semimetals and other hosts with few carriers, 46 gave 0.1 to 3.3 times. That leaves out the cases that we call unresolved and ten whose guests lay in another place, and no larger amount was compared. The functionals share these errors, so their spread is no bound on them.", "lab check": "This method narrowly passed its lab check on crystals. r²SCAN (or PBEsol, for three with moments) was off by a factor of 1.32 on average, where our limit for passing is 1.35, against the measured residual resistivities of 21 crystals with 2 to 26% of vacancies or solutes. It gave 0.6 to 1.3 times the measured value, but 3.5 times for one nitride whose perfect crystal is unstable. It put in the right order all ten pairs that differ only in amount, and whose measured values differ by over 20%. None had interstitials or exchanged atoms, and none was of NiAl, TiN, Ru, Mo, Rh or Ir.", "results": {"r²SCAN": {"the residual resistivity, in µΩ·cm": 66.6, "the same from each cell alone, µΩ·cm": [72.1, 64.8, 62.7], "the same from η of 0.2 to 0.6 eV, µΩ·cm": 69.6, "the same for the perfect crystal, which should give zero, µΩ·cm": 0.1, "states at the Fermi level, per eV and atom": 0.28, "the perfect crystal's states there": 0.28}, "PBEsol": {"the residual resistivity, in µΩ·cm": 65.0, "the same from each cell alone, µΩ·cm": [70.7, 62.8, 61.6], "the same from η of 0.2 to 0.6 eV, µΩ·cm": 67.8, "the same for the perfect crystal, which should give zero, µΩ·cm": 0.1, "states at the Fermi level, per eV and atom": 0.3, "the perfect crystal's states there": 0.29}, "LDA": {"the residual resistivity, in µΩ·cm": 64.8, "the same from each cell alone, µΩ·cm": [70.5, 62.6, 61.2], "the same from η of 0.2 to 0.6 eV, µΩ·cm": 67.5, "the same for the perfect crystal, which should give zero, µΩ·cm": 0.1, "states at the Fermi level, per eV and atom": 0.3, "the perfect crystal's states there": 0.29}}, "the methods' range, as % of their mean": 3, "the resistivity over the number of defects for each 100 of all the sites, µΩ·cm": {"r²SCAN": 12, "PBEsol": 11, "LDA": 11}, "each element's rough share of the states at the Fermi level within the atoms' spheres, in r²SCAN, %": {"Hf": 84, "N": 16, "H": 0}, "the relaxed cells, in PBEsol": {"density, g/cm³": 14.0, "the perfect crystal's density, g/cm³": 14.1, "swelling over the perfect crystal with as many sites, % by volume (unsure by 0.5 points or more)": -0.1, "the largest principal strain of any cell against the perfect crystal, at equal volumes, % (unsure by up to 2 points)": 0.2, "rms move of the atoms from their sites, Å": 0.03, "shortest and typical distance from an atom of the first element to the nearest of the second, Å": {"H–H": [3.15, 3.22], "H–N": [3.12, 3.15], "H–Hf": [2.17, 2.22], "N–N": [3.11, 3.14], "N–Hf": [2.18, 2.22], "Hf–Hf": [3.08, 3.14]}}, "the first cell": {"vectors, Å": [[6.733, -8.991, 6.728], [-11.216, -6.736, 0.004], [4.495, -6.744, -11.22]], "atoms, Å": [["H", 6.74, -15.71, -2.25], ["H", -6.73, -11.22, -6.75], ["H", 2.24, -6.72, -2.26], ["H", 0.0, -11.21, -0.02], ["H", 4.49, -11.23, 4.49], ["H", -2.22, -6.71, -2.28], ["H", -0.02, -6.73, 0.02], ["H", 0.01, -8.98, 2.28], ["H", 4.47, -6.74, 4.48], ["H", 0.02, -20.22, -4.45], ["H", -4.47, -6.74, 0.02], ["H", -2.24, -15.76, -6.73], ["N", -2.25, -17.97, -4.46], ["N", -2.26, -9.01, -8.98], ["N", 8.97, -13.48, -2.25], ["N", 0.01, -17.95, -2.25], ["N", 2.25, -11.23, -6.74], ["N", 4.5, -8.99, -6.73], ["N", -4.48, -13.48, -6.73], ["N", 0.02, -15.74, -4.48], ["N", 2.26, -13.48, -4.5], ["N", 4.5, -11.23, -4.48], ["N", -4.5, -15.73, -4.48], ["N", 2.25, -15.73, -2.24], ["N", 4.47, -13.46, -2.25], ["N", 6.74, -11.24, -2.24], ["N", -2.24, -15.74, -2.24], ["N", -4.47, -8.97, -6.72], ["N", 4.48, -15.73, 0.02], ["N", 6.74, -13.47, 0.02], ["N", -2.25, -17.96, -0.01], ["N", -2.24, -11.23, -6.73], ["N", 0.0, -9.01, -6.7], ["N", 2.25, -6.75, -6.72], ["N", -2.25, -13.46, -4.48], ["N", 0.0, -11.24, -4.49], ["N", 2.25, -9.0, -4.51], ["N", 4.51, -6.75, -4.49], ["N", -4.47, -11.24, -4.48], ["N", 0.01, -13.51, -2.27], ["N", 2.26, -11.23, -2.25], ["N", 4.5, -9.01, -2.24], ["N", -4.48, -13.48, -2.24], ["N", 0.01, -15.73, 0.0], ["N", 2.27, -13.5, 0.02], ["N", 4.49, -11.24, 0.0], ["N", -4.49, -15.73, 0.01], ["N", -4.5, -6.73, -4.5], ["N", 4.5, -13.49, 2.22], ["N", 6.74, -11.24, 2.23], ["N", -2.24, -15.73, 2.24], ["N", -2.24, -9.01, -4.5], ["N", 0.0, -6.74, -4.5], ["N", 2.23, -4.49, -4.49], ["N", -6.72, -8.97, -4.46], ["N", -2.25, -11.22, -2.25], ["N", 0.0, -9.01, -2.27], ["N", -6.71, -11.21, -2.23], ["N", -2.26, -13.49, 0.0], ["N", 2.27, -9.01, 0.01], ["N", 4.51, -6.74, 0.02], ["N", -4.48, -11.23, 0.01], ["N", 0.01, -13.5, 2.26], ["N", 2.26, -11.24, 2.24], ["N", 4.49, -8.99, 2.22], ["N", -4.47, -13.48, 2.23], ["N", -6.75, -6.74, -2.25], ["N", 2.23, -13.47, 4.47], ["N", -4.46, -15.74, 4.48], ["N", -4.49, -9.02, -2.26], ["N", 0.0, -4.47, -2.26], ["N", -8.98, -8.99, -2.24], ["N", -2.25, -9.01, 0.0], ["N", 2.25, -4.47, 0.02], ["N", -6.74, -9.01, -0.01], ["N", -2.27, -11.24, 2.26], ["N", 2.26, -6.73, 2.25], ["N", -6.72, -11.22, 2.22], ["N", -2.22, -13.47, 4.46], ["N", 0.0, -11.25, 4.49], ["N", 2.24, -8.99, 4.48], ["N", 0.04, -17.96, -6.74], ["N", -6.74, -4.47, 0.0], ["N", 6.73, -17.99, -4.5], ["N", 8.98, -15.75, -4.47], ["N", -2.24, -4.47, 0.02], ["N", 0.01, -2.24, 0.0], ["N", -8.97, -6.76, 0.0], ["N", -4.47, -9.0, 2.24], ["N", -2.25, -6.73, 2.26], ["N", 0.01, -4.48, 2.25], ["N", -4.48, -15.73, -8.98], ["N", 2.23, -15.74, -6.73], ["N", 4.49, -13.46, -6.73], ["N", 6.72, -11.23, -6.75], ["N", 2.27, -17.96, -4.49], ["N", 4.49, -15.74, -4.5], ["N", 6.73, -13.47, -4.5], ["N", -2.26, -13.47, -8.97], ["N", 0.0, -11.23, -8.97], ["N", 2.27, -9.01, -8.98], ["N", 4.51, -6.77, -8.98], ["N", -4.45, -11.24, -8.97], ["N", 0.03, -13.47, -6.72], ["Hf", 6.71, -13.49, -6.74], ["Hf", 2.26, -20.22, -4.48], ["Hf", 4.51, -17.97, -4.48], ["Hf", 6.76, -15.72, -4.54], ["Hf", 8.94, -13.49, -4.47], ["Hf", 0.0, -13.49, -8.94], ["Hf", 2.25, -11.26, -9.01], ["Hf", 4.49, -8.98, -8.99], ["Hf", -2.23, -17.98, -6.72], ["Hf", 0.03, -15.73, -6.74], ["Hf", 2.25, -13.5, -6.75], ["Hf", 4.51, -11.25, -6.73], ["Hf", -0.02, -17.96, -4.51], ["Hf", 2.24, -15.74, -4.48], ["Hf", 4.51, -13.5, -4.48], ["Hf", 6.76, -11.25, -4.51], ["Hf", 0.0, -20.23, -2.25], ["Hf", 2.24, -18.0, -2.25], ["Hf", 4.5, -15.73, -2.25], ["Hf", 6.74, -13.47, -2.26], ["Hf", -4.48, -13.46, -8.97], ["Hf", -2.23, -11.25, -8.99], ["Hf", 0.02, -9.0, -8.98], ["Hf", 2.29, -6.72, -8.99], ["Hf", -4.49, -15.72, -6.73], ["Hf", -2.23, -13.46, -6.75], ["Hf", 0.02, -11.24, -6.75], ["Hf", 2.23, -8.96, -6.74], ["Hf", 4.49, -6.77, -6.72], ["Hf", -2.23, -15.73, -4.47], ["Hf", 0.0, -13.49, -4.48], ["Hf", 2.24, -11.23, -4.47], ["Hf", 4.49, -8.96, -4.48], ["Hf", -2.21, -18.01, -2.26], ["Hf", -0.01, -15.73, -2.25], ["Hf", 2.24, -13.48, -2.24], ["Hf", 4.48, -11.24, -2.25], ["Hf", 0.01, -17.99, 0.01], ["Hf", 2.25, -15.73, 0.0], ["Hf", 4.49, -13.5, -0.01], ["Hf", 6.75, -11.25, 0.01], ["Hf", -4.47, -11.24, -6.73], ["Hf", -2.23, -8.97, -6.75], ["Hf", 0.01, -6.74, -6.72], ["Hf", 2.23, -4.51, -6.72], ["Hf", -4.49, -13.49, -4.49], ["Hf", -2.24, -11.24, -4.48], ["Hf", 0.0, -8.97, -4.46], ["Hf", 2.26, -6.74, -4.51], ["Hf", -4.48, -15.72, -2.26], ["Hf", -2.21, -13.48, -2.23], ["Hf", 0.01, -11.25, -2.25], ["Hf", 2.23, -9.01, -2.23], ["Hf", 4.51, -6.75, -2.26], ["Hf", -2.23, -15.73, 0.01], ["Hf", 0.01, -13.48, -0.01], ["Hf", 2.26, -11.23, 0.01], ["Hf", 4.46, -8.98, 0.0], ["Hf", -2.23, -18.0, 2.24], ["Hf", 0.01, -15.74, 2.24], ["Hf", 2.26, -13.47, 2.26], ["Hf", 4.48, -11.24, 2.23], ["Hf", -6.73, -11.23, -4.45], ["Hf", -4.48, -8.99, -4.48], ["Hf", -2.25, -6.75, -4.5], ["Hf", 0.01, -4.51, -4.45], ["Hf", -4.48, -11.23, -2.26], ["Hf", -2.23, -9.0, -2.21], ["Hf", 0.0, -6.74, -2.26], ["Hf", 2.24, -4.5, -2.24], ["Hf", -4.47, -13.49, 0.0], ["Hf", -2.23, -11.23, 0.01], ["Hf", 0.01, -8.97, -0.05], ["Hf", 2.27, -6.75, 0.02], ["Hf", -4.49, -15.72, 2.27], ["Hf", -2.23, -13.47, 2.24], ["Hf", 0.01, -11.26, 2.26], ["Hf", 2.28, -8.98, 2.24], ["Hf", 4.48, -6.74, 2.23], ["Hf", -2.26, -15.7, 4.49], ["Hf", 0.03, -13.49, 4.49], ["Hf", 2.23, -11.23, 4.48], ["Hf", 4.5, -8.97, 4.5], ["Hf", -6.7, -8.98, -2.25], ["Hf", -4.5, -6.75, -2.26], ["Hf", -2.25, -4.52, -2.22], ["Hf", 0.0, -2.25, -2.24], ["Hf", -6.75, -11.24, 0.01], ["Hf", -4.47, -8.99, 0.0], ["Hf", -2.22, -6.75, 0.04], ["Hf", 0.0, -4.48, -0.03], ["Hf", -4.49, -11.23, 2.27], ["Hf", -2.27, -8.98, 2.21], ["Hf", 0.01, -6.72, 2.25], ["Hf", 2.25, -4.52, 2.24], ["Hf", -4.47, -13.48, 4.46], ["Hf", -2.26, -11.24, 4.49], ["Hf", 0.01, -8.98, 4.5], ["Hf", -8.97, -8.99, 0.02], ["Hf", -6.75, -6.74, 0.02], ["Hf", -4.46, -4.47, -0.01], ["Hf", -2.26, -2.24, 0.03], ["Hf", 6.7, -9.0, 6.7], ["Hf", -6.72, -8.98, 2.21]]}, "run_times": ["relaxations with the learned potential PET-MAD, and not DFT, 4 runs (208 atoms): 17 to 40 s each on 4 vCPUs (AMD EPYC, Intel Xeon).", "PBEsol relaxation, in VASP, 4 runs (208 atoms): 1,002 to 4,603 s each on 32 vCPUs (AMD EPYC, Intel Xeon).", "r²SCAN single point with optical matrix elements, in VASP, 6 runs (208 atoms): 1,180 to 3,205 s each on 32 vCPUs (AMD EPYC, Intel Xeon).", "PBEsol single point with optical matrix elements, in VASP, 6 runs (208 atoms): 1,165 to 1,762 s each on 32 vCPUs (AMD EPYC, Intel Xeon).", "LDA single point with optical matrix elements, in VASP, 6 runs (208 atoms): 978 to 2,305 s each on 32 vCPUs (AMD EPYC, Intel Xeon)."]}